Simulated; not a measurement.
{"material": "amorphous Nb₀.₇Si₀.₃O₂.₃₅ on InAlAs₂", "family": "amorphous insulators on silicon, germanium and other cubic channels", "design": {"channel": "InAlAs2", "host": "Nb", "guest": "Si", "share": 0.3, "nitrogen": 0}, "what": "one periodic stack of amorphous Nb₀.₇Si₀.₃O₂.₃₅ and InAlAs₂(001), with two interfaces", "formula": "Al24In24Nb30As40O113Si13", "method": "A stack is periodic, with two abrupt interfaces on InAlAs₂(001), and has no native oxide, interlayer, hydrogen or fixed charge. Both of the channel's faces end in Al and In. The insulator has just enough extra anions to take the electrons of the faces' cut bonds. The channel is an unstrained, ordered cell of eight atoms, and not a random alloy. The insulator was melted and quenched between the faces by the learned potential PET-MAD, with every mass set to 25 u, under restraints that keep the channel whole, its back bonds free of anions, the anions apart and the film unpolarised. Then r²SCAN relaxed it for up to about eight steps at one k-point, with the channel's inner planes held, and lined up the two sides by the potentials at their atoms. The insulator's edges are medians over 6 cells of the glass alone, which PET-MAD quenched and r²SCAN relaxed. They are from PBE0 with 1/ε∞ of exact exchange, in one snapshot of PET-MAD's zero-point and 300 K vibrations. The channel's edges are HSE06's at r²SCAN's lattice, with the valence edge raised as spin–orbit coupling raises r²SCAN's. The code is our DFT code, but for the channel's lattice and spin–orbit shift and the glass's ε∞, which are VASP's.", "check_against_measurements": {"summary": "This method failed its check, against internal photoemission from one group on 12 channels and photoemission from seven groups on silicon. Between channels, a change in the insulator's conduction edge over the channel's valence edge was 0.68 eV off (root mean square), where 0.5 was allowed and predicting no change gives 0.70. A change of insulator was 0.69 eV off for electrons, against 0.64, and 0.87 for holes, against 0.92. Without silica, both were about twice as far off as predicting no change. Against internal photoemission, the conduction edges of insulators other than silica lay 0.5 eV too low on silicon, on average, and 0.5 eV too high on germanium. Barriers for holes were 0.7 eV too high on average, and Al₂O₃'s and HfO₂'s on silicon 0.9 to 2.3 eV too high. Nine of the alloy channels weren't compared, SiGe among them. The channel's gap, which the barrier for electrons subtracts, is unchecked, as are the density, the permittivity and the bonds.", "properties": {}}, "caveats": ["The potential feels no long-range field, and it sets where the ions near the interface end up, and so the interface's dipole. Melting eight pairs again in r²SCAN moved their mean barriers by up to 0.7 eV, and the standard errors leave that out.", "A stack has a gap if r²SCAN gives it over 0.3 eV at its one k-point. The others are averaged in, and the mean is unsound if they are the majority.", "By our own rule, a cell is partly crystallised if its cations' strongest Bragg peak is over half a perfect crystal's. Glassy ones have 0.15 to 0.4 of it, and some lie between.", "The hybrid's gaps of these glasses can miss those of real films by about 2 eV either way. Silica's is 9.9 eV against a measured 8.9 (Afanas'ev and Stesmans, 2000)."], "this_stack": {"electron_barrier_ev": 0.478, "hole_barrier_ev": 3.873, "r2scan_gap_at_one_k_point_ev": 0.618}, "mean_of_all_stacks": {"electron_barrier_ev": 0.411, "hole_barrier_ev": 3.941, "percent_with_a_gap": 90.0}, "partly_crystallised": false, "strongest_bragg_peak_of_the_cations": 0.183, "mean_atom_of_the_channel_faces": {"bonds_to_insulator_anions": 2.562, "bonds_to_insulator_cations": 0.062, "bonds_along_the_face": 0.0, "share_with_under_four_bonds": 0.0}, "largest_force_left_ev_angstrom": 0.75, "quench_ps": 14.1, "structure_from_learned_potential": {"lattice_angstrom": [[11.771, 0.0, 0.0], [0.0, 11.771, 0.0], [0.0, 0.0, 37.497]], "sites_fractional": [["Al", 0.0065, 0.063, 0.407], ["In", 0.266, 0.2542, 0.3779], ["Al", 0.0826, 0.49, 0.4107], ["In", 0.2494, 0.7375, 0.3963], ["Al", 0.4771, 0.0016, 0.3859], ["In", 0.7341, 0.2603, 0.3856], ["Al", 0.4928, 0.4491, 0.4015], ["In", 0.7274, 0.7075, 0.3849], ["As", 0.1076, 0.3848, 0.3538], ["As", 0.38, 0.1127, 0.3401], ["As", 0.0968, 0.871, 0.3618], ["As", 0.3956, 0.6239, 0.3567], ["As", 0.5967, 0.3747, 0.3468], ["As", 0.8919, 0.135, 0.354], ["As", 0.6082, 0.8705, 0.3546], ["As", 0.8965, 0.6113, 0.3532], ["Al", 0.9979, 0.254, 0.3135], ["In", 0.2266, 0.9762, 0.3142], ["Al", 0.9966, 0.749, 0.316], ["In", 0.2553, 0.5106, 0.3156], ["Al", 0.4981, 0.2464, 0.3092], ["In", 0.753, 0.0, 0.3163], ["Al", 0.4945, 0.7469, 0.3142], ["In", 0.7499, 0.5004, 0.3139], ["As", 0.1142, 0.125, 0.2747], ["As", 0.3858, 0.375, 0.2747], ["As", 0.1142, 0.625, 0.2747], ["As", 0.3858, 0.875, 0.2747], ["As", 0.6142, 0.125, 0.2747], ["As", 0.8858, 0.375, 0.2747], ["As", 0.6142, 0.625, 0.2747], ["As", 0.8858, 0.875, 0.2747], ["Al", 0.0, 0.0, 0.2354], ["In", 0.25, 0.25, 0.2354], ["Al", 0.0, 0.5, 0.2354], ["In", 0.25, 0.75, 0.2354], ["Al", 0.5, 0.0, 0.2354], ["In", 0.75, 0.25, 0.2354], ["Al", 0.5, 0.5, 0.2354], ["In", 0.75, 0.75, 0.2354], ["As", 0.1142, 0.375, 0.1962], ["As", 0.3858, 0.125, 0.1962], ["As", 0.1142, 0.875, 0.1962], ["As", 0.3858, 0.625, 0.1962], ["As", 0.6142, 0.375, 0.1962], ["As", 0.8858, 0.125, 0.1962], ["As", 0.6142, 0.875, 0.1962], ["As", 0.8858, 0.625, 0.1962], ["Al", 0.0, 0.25, 0.157], ["In", 0.25, 0.0, 0.157], ["Al", 0.0, 0.75, 0.157], ["In", 0.25, 0.5, 0.157], ["Al", 0.5, 0.25, 0.157], ["In", 0.75, 0.0, 0.157], ["Al", 0.5, 0.75, 0.157], ["In", 0.75, 0.5, 0.157], ["As", 0.1142, 0.125, 0.1177], ["As", 0.3858, 0.375, 0.1177], ["As", 0.1142, 0.625, 0.1177], ["As", 0.3858, 0.875, 0.1177], ["As", 0.6142, 0.125, 0.1177], ["As", 0.8858, 0.375, 0.1177], ["As", 0.6142, 0.625, 0.1177], ["As", 0.8858, 0.875, 0.1177], ["Al", 0.0015, 0.9999, 0.0788], ["In", 0.2471, 0.251, 0.0791], ["Al", 0.9889, 0.5078, 0.0774], ["In", 0.2564, 0.7455, 0.0787], ["Al", 0.4942, 0.008, 0.08], ["In", 0.7538, 0.2484, 0.0751], ["Al", 0.5046, 0.4973, 0.0795], ["In", 0.7459, 0.7574, 0.0762], ["As", 0.0983, 0.373, 0.0417], ["As", 0.4026, 0.1487, 0.0423], ["As", 0.1347, 0.8896, 0.041], ["As", 0.4031, 0.6273, 0.0425], ["As", 0.6177, 0.3874, 0.0339], ["As", 0.8853, 0.1091, 0.0375], ["As", 0.5979, 0.8827, 0.0408], ["As", 0.8888, 0.6443, 0.0324], ["Al", 0.0185, 0.2257, 0.0017], ["In", 0.2793, 0.0182, 0.0033], ["Al", 0.0465, 0.7594, 0.999], ["In", 0.2655, 0.4821, 0.0157], ["Al", 0.4787, 0.293, 0.9924], ["In", 0.7204, 0.0006, 0.9968], ["Al", 0.4723, 0.7957, 0.9923], ["In", 0.717, 0.5509, 0.9944], ["O", 0.0328, 0.0661, 0.7593], ["O", 0.2751, 0.7808, 0.4542], ["O", 0.7348, 0.0311, 0.7282], ["Nb", 0.3683, 0.6649, 0.8847], ["O", 0.8146, 0.8672, 0.9713], ["O", 0.8281, 0.0156, 0.8515], ["O", 0.6001, 0.5615, 0.406], ["Nb", 0.3406, 0.3959, 0.9336], ["Nb", 0.4769, 0.4486, 0.8428], ["O", 0.8967, 0.3748, 0.479], ["O", 0.5617, 0.1306, 0.8982], ["Nb", 0.2937, 0.4644, 0.4518], ["Si", 0.1509, 0.1098, 0.8665], ["O", 0.9338, 0.2985, 0.5732], ["Nb", 0.8407, 0.3383, 0.7134], ["O", 0.9515, 0.8892, 0.5359], ["O", 0.0913, 0.9857, 0.4606], ["O", 0.1533, 0.2075, 0.7097], ["O", 0.6761, 0.2904, 0.5812], ["O", 0.8513, 0.0177, 0.4933], ["O", 0.581, 0.0983, 0.5876], ["O", 0.4282, 0.9657, 0.8267], ["Nb", 0.3384, 0.7203, 0.4946], ["Nb", 0.9153, 0.8969, 0.9367], ["O", 0.2997, 0.7663, 0.5412], ["O", 0.7502, 0.191, 0.4385], ["O", 0.8935, 0.808, 0.8945], ["Nb", 0.8268, 0.4991, 0.4471], ["O", 0.3438, 0.4004, 0.4064], ["Nb", 0.1787, 0.1017, 0.6087], ["O", 0.7209, 0.8091, 0.5088], ["O", 0.126, 0.1143, 0.909], ["O", 0.4158, 0.9498, 0.8979], ["O", 0.4748, 0.9044, 0.5751], ["O", 0.2371, 0.9548, 0.5945], ["Nb", 0.81, 0.2047, 0.5866], ["O", 0.6851, 0.5058, 0.4792], ["O", 0.6165, 0.969, 0.9479], ["O", 0.5305, 0.1244, 0.7614], ["O", 0.1352, 0.3794, 0.4434], ["O", 0.5023, 0.6881, 0.4966], ["O", 0.7459, 0.15, 0.9661], ["O", 0.5159, 0.1869, 0.9601], ["O", 0.1278, 0.1487, 0.9809], ["O", 0.3384, 0.3416, 0.9879], ["Si", 0.2496, 0.6672, 0.9586], ["O", 0.5269, 0.1152, 0.6871], ["O", 0.9228, 0.0773, 0.6949], ["Nb", 0.7735, 0.4693, 0.889], ["O", 0.7243, 0.28, 0.7574], ["Nb", 0.9071, 0.9797, 0.7389], ["O", 0.3361, 0.3925, 0.8254], ["O", 0.7232, 0.3224, 0.9205], ["O", 0.4811, 0.2624, 0.5463], ["Nb", 0.2521, 0.0365, 0.44], ["O", 0.1591, 0.0951, 0.4041], ["O", 0.7518, 0.8144, 0.8392], ["Nb", 0.0905, 0.2134, 0.751], ["O", 0.6947, 0.5672, 0.9369], ["O", 0.0422, 0.8449, 0.9602], ["Si", 0.5488, 0.2334, 0.5826], ["O", 0.9528, 0.8544, 0.7222], ["O", 0.0539, 0.1168, 0.6379], ["O", 0.3379, 0.506, 0.8921], ["O", 0.5906, 0.7176, 0.9738], ["Nb", 0.3894, 0.2053, 0.5072], ["O", 0.5799, 0.4156, 0.8079], ["O", 0.4934, 0.6753, 0.9138], ["O", 0.1389, 0.6562, 0.9839], ["O", 0.8156, 0.4795, 0.7102], ["O", 0.3878, 0.3188, 0.6884], ["O", 0.5584, 0.1079, 0.4064], ["Nb", 0.5201, 0.0878, 0.8093], ["O", 0.5008, 0.1659, 0.4747], ["O", 0.2114, 0.2271, 0.8547], ["O", 0.4449, 0.5282, 0.4475], ["Nb", 0.4251, 0.2101, 0.6614], ["O", 0.2425, 0.6981, 0.9164], ["O", 0.9142, 0.0522, 0.9325], ["Nb", 0.4831, 0.0298, 0.9374], ["O", 0.2026, 0.5721, 0.4216], ["O", 0.3334, 0.3396, 0.4871], ["Si", 0.5899, 0.9749, 0.5686], ["Nb", 0.8463, 0.2106, 0.9349], ["O", 0.7087, 0.9078, 0.5792], ["O", 0.4107, 0.3047, 0.8957], ["O", 0.4229, 0.8937, 0.4996], ["Nb", 0.573, 0.8583, 0.4866], ["Nb", 0.0704, 0.2498, 0.5515], ["Si", 0.8999, 0.1326, 0.8489], ["O", 0.3543, 0.1775, 0.4243], ["O", 0.3507, 0.0829, 0.5432], ["O", 0.8134, 0.0895, 0.5558], ["Nb", 0.5617, 0.2775, 0.9141], ["O", 0.4538, 0.6041, 0.8423], ["O", 0.5007, 0.3916, 0.951], ["O", 0.8816, 0.982, 0.4189], ["Si", 0.2826, 0.2667, 0.8199], ["O", 0.213, 0.2996, 0.933], ["Nb", 0.0512, 0.9964, 0.5104], ["Si", 0.6193, 0.6846, 0.9328], ["Si", 0.7789, 0.7551, 0.8766], ["Si", 0.3491, 0.9308, 0.8601], ["O", 0.7624, 0.6507, 0.4389], ["Nb", 0.0241, 0.2926, 0.4705], ["O", 0.3431, 0.7452, 0.9765], ["O", 0.9049, 0.4497, 0.9077], ["O", 0.8505, 0.203, 0.8147], ["O", 0.4857, 0.2744, 0.618], ["O", 0.6479, 0.9888, 0.8105], ["O", 0.8404, 0.1432, 0.6306], ["Si", 0.9415, 0.158, 0.6621], ["O", 0.3918, 0.1849, 0.8164], ["O", 0.7998, 0.411, 0.4101], ["O", 0.9864, 0.1869, 0.4363], ["O", 0.2642, 0.119, 0.4827], ["O", 0.6193, 0.2054, 0.83], ["O", 0.6823, 0.7753, 0.9074], ["O", 0.2775, 0.5737, 0.4912], ["O", 0.0763, 0.0844, 0.5617], ["O", 0.1091, 0.3502, 0.5162], ["O", 0.9737, 0.5465, 0.4362], ["O", 0.3669, 0.9553, 0.4159], ["O", 0.9624, 0.3125, 0.7474], ["O", 0.7815, 0.6201, 0.8705], ["O", 0.0232, 0.1653, 0.5058], ["Nb", 0.7212, 0.3025, 0.8084], ["O", 0.2882, 0.5324, 0.9593], ["O", 0.7864, 0.4048, 0.8413], ["O", 0.1853, 0.9355, 0.522], ["O", 0.2958, 0.1294, 0.6406], ["O", 0.9348, 0.2908, 0.672], ["O", 0.9464, 0.2827, 0.965], ["Nb", 0.5949, 0.61, 0.4548], ["O", 0.2313, 0.0011, 0.8585], ["Nb", 0.7937, 0.9233, 0.5351], ["O", 0.0328, 0.0992, 0.845], ["O", 0.6175, 0.9883, 0.5258], ["O", 0.2012, 0.2631, 0.7856], ["O", 0.1898, 0.2496, 0.5852], ["O", 0.5865, 0.4185, 0.8804], ["Nb", 0.7768, 0.0456, 0.4494], ["Nb", 0.6416, 0.1487, 0.7228], ["O", 0.3088, 0.0929, 0.95], ["O", 0.4297, 0.9384, 0.9793], ["O", 0.8472, 0.9325, 0.7852], ["O", 0.5414, 0.3232, 0.425], ["Nb", 0.3266, 0.9265, 0.5534], ["O", 0.8812, 0.2076, 0.8842], ["O", 0.6382, 0.9713, 0.4563], ["Si", 0.1942, 0.1653, 0.9428], ["Si", 0.7711, 0.9371, 0.8204], ["Si", 0.4923, 0.199, 0.4312], ["O", 0.7118, 0.2512, 0.6917], ["O", 0.5831, 0.7731, 0.4432], ["O", 0.3269, 0.7942, 0.8571]]}, "structure_after_r2scan": {"lattice_angstrom": [[11.771, 0.0, 0.0], [0.0, 11.771, 0.0], [0.0, 0.0, 37.497]], "sites_fractional": [["Al", 0.0075, 0.0699, 0.4044], ["In", 0.2719, 0.2557, 0.3787], ["Al", 0.0932, 0.4837, 0.414], ["In", 0.2551, 0.7364, 0.3986], ["Al", 0.4794, 0.0, 0.3879], ["In", 0.7375, 0.2596, 0.3866], ["Al", 0.4992, 0.448, 0.4032], ["In", 0.7278, 0.7025, 0.386], ["As", 0.1104, 0.3834, 0.3561], ["As", 0.383, 0.1119, 0.342], ["As", 0.1009, 0.8677, 0.3628], ["As", 0.3974, 0.6231, 0.3578], ["As", 0.5994, 0.3738, 0.3482], ["As", 0.8916, 0.137, 0.3534], ["As", 0.6093, 0.8676, 0.3562], ["As", 0.8976, 0.6118, 0.3541], ["Al", 0.0001, 0.2557, 0.3134], ["In", 0.2287, 0.9769, 0.3147], ["Al", 0.9962, 0.7482, 0.3161], ["In", 0.2555, 0.5108, 0.316], ["Al", 0.4989, 0.2466, 0.3099], ["In", 0.7515, 0.9984, 0.3162], ["Al", 0.4947, 0.747, 0.3143], ["In", 0.7517, 0.5016, 0.3142], ["As", 0.1142, 0.125, 0.2747], ["As", 0.3858, 0.375, 0.2747], ["As", 0.1142, 0.625, 0.2747], ["As", 0.3858, 0.875, 0.2747], ["As", 0.6142, 0.125, 0.2747], ["As", 0.8858, 0.375, 0.2747], ["As", 0.6142, 0.625, 0.2747], ["As", 0.8858, 0.875, 0.2747], ["Al", 0.0, 0.0, 0.2354], ["In", 0.25, 0.25, 0.2354], ["Al", 0.0, 0.5, 0.2354], ["In", 0.25, 0.75, 0.2354], ["Al", 0.5, 0.0, 0.2354], ["In", 0.75, 0.25, 0.2354], ["Al", 0.5, 0.5, 0.2354], ["In", 0.75, 0.75, 0.2354], ["As", 0.1142, 0.375, 0.1962], ["As", 0.3858, 0.125, 0.1962], ["As", 0.1142, 0.875, 0.1962], ["As", 0.3858, 0.625, 0.1962], ["As", 0.6142, 0.375, 0.1962], ["As", 0.8858, 0.125, 0.1962], ["As", 0.6142, 0.875, 0.1962], ["As", 0.8858, 0.625, 0.1962], ["Al", 0.0, 0.25, 0.157], ["In", 0.25, 0.0, 0.157], ["Al", 0.0, 0.75, 0.157], ["In", 0.25, 0.5, 0.157], ["Al", 0.5, 0.25, 0.157], ["In", 0.75, 0.0, 0.157], ["Al", 0.5, 0.75, 0.157], ["In", 0.75, 0.5, 0.157], ["As", 0.1142, 0.125, 0.1177], ["As", 0.3858, 0.375, 0.1177], ["As", 0.1142, 0.625, 0.1177], ["As", 0.3858, 0.875, 0.1177], ["As", 0.6142, 0.125, 0.1177], ["As", 0.8858, 0.375, 0.1177], ["As", 0.6142, 0.625, 0.1177], ["As", 0.8858, 0.875, 0.1177], ["Al", 0.0017, 0.9976, 0.0788], ["In", 0.2525, 0.246, 0.0785], ["Al", 0.9928, 0.5029, 0.0769], ["In", 0.2586, 0.7416, 0.0796], ["Al", 0.4988, 0.0035, 0.0787], ["In", 0.755, 0.2449, 0.0746], ["Al", 0.5072, 0.4925, 0.0785], ["In", 0.7481, 0.7556, 0.076], ["As", 0.0987, 0.3619, 0.0409], ["As", 0.404, 0.1403, 0.0387], ["As", 0.1322, 0.8793, 0.0414], ["As", 0.3985, 0.6193, 0.0416], ["As", 0.6101, 0.3715, 0.0307], ["As", 0.8801, 0.0992, 0.0372], ["As", 0.5965, 0.8722, 0.0391], ["As", 0.8885, 0.6374, 0.0322], ["Al", 0.0163, 0.2108, 0.002], ["In", 0.2754, 0.0021, 0.0037], ["Al", 0.0444, 0.7504, 0.9989], ["In", 0.267, 0.4667, 0.0138], ["Al", 0.4781, 0.2691, 0.9844], ["In", 0.7118, 0.9946, 0.9937], ["Al", 0.4645, 0.7708, 0.9934], ["In", 0.7134, 0.5408, 0.9964], ["O", 0.0238, 0.0228, 0.76], ["O", 0.2936, 0.7672, 0.457], ["O", 0.7193, 0.0262, 0.7318], ["Nb", 0.356, 0.6496, 0.8825], ["O", 0.806, 0.8555, 0.9712], ["O", 0.8314, 0.9848, 0.856], ["O", 0.6061, 0.5603, 0.4073], ["Nb", 0.3328, 0.3805, 0.9301], ["Nb", 0.4525, 0.4253, 0.8438], ["O", 0.9088, 0.3691, 0.4818], ["O", 0.5009, 0.086, 0.8869], ["Nb", 0.3043, 0.4598, 0.4545], ["Si", 0.1383, 0.0859, 0.8663], ["O", 0.9414, 0.2867, 0.5779], ["Nb", 0.8498, 0.3192, 0.7165], ["O", 0.9635, 0.8854, 0.536], ["O", 0.1105, 0.979, 0.4648], ["O", 0.157, 0.1619, 0.7101], ["O", 0.6797, 0.2849, 0.5865], ["O", 0.8497, 0.0171, 0.4956], ["O", 0.5944, 0.089, 0.5907], ["O", 0.4165, 0.9489, 0.8318], ["Nb", 0.3546, 0.7104, 0.4978], ["Nb", 0.9097, 0.8892, 0.938], ["O", 0.3156, 0.757, 0.5445], ["O", 0.756, 0.1888, 0.44], ["O", 0.8904, 0.7865, 0.8985], ["Nb", 0.838, 0.4925, 0.4492], ["O", 0.3519, 0.3975, 0.4085], ["Nb", 0.184, 0.0888, 0.6135], ["O", 0.7329, 0.803, 0.5106], ["O", 0.1117, 0.093, 0.9088], ["O", 0.3922, 0.8925, 0.9], ["O", 0.4907, 0.8927, 0.5788], ["O", 0.2517, 0.9486, 0.5979], ["Nb", 0.8133, 0.1968, 0.5902], ["O", 0.6964, 0.4976, 0.481], ["O", 0.6077, 0.9548, 0.9432], ["O", 0.5751, 0.1375, 0.7816], ["O", 0.145, 0.374, 0.4468], ["O", 0.5179, 0.6798, 0.4986], ["O", 0.7377, 0.1493, 0.9667], ["O", 0.5046, 0.16, 0.9499], ["O", 0.127, 0.135, 0.9808], ["O", 0.3407, 0.3296, 0.9836], ["Si", 0.241, 0.6499, 0.9564], ["O", 0.5002, 0.1473, 0.7045], ["O", 0.9159, 0.0615, 0.6981], ["Nb", 0.7466, 0.4458, 0.8917], ["O", 0.7301, 0.28, 0.7609], ["Nb", 0.8825, 0.959, 0.7411], ["O", 0.314, 0.3714, 0.8224], ["O", 0.6943, 0.2818, 0.9141], ["O", 0.4849, 0.2528, 0.5517], ["Nb", 0.257, 0.0424, 0.4418], ["O", 0.1619, 0.0944, 0.4057], ["O", 0.7563, 0.7824, 0.8415], ["Nb", 0.0896, 0.1663, 0.751], ["O", 0.6782, 0.5401, 0.9363], ["O", 0.038, 0.8428, 0.962], ["Si", 0.5545, 0.223, 0.5878], ["O", 0.9058, 0.8315, 0.7215], ["O", 0.0531, 0.0938, 0.6407], ["O", 0.3218, 0.4909, 0.8892], ["O", 0.583, 0.695, 0.9733], ["Nb", 0.3991, 0.2005, 0.5104], ["O", 0.5579, 0.3784, 0.8097], ["O", 0.4823, 0.6502, 0.9124], ["O", 0.1311, 0.6448, 0.9819], ["O", 0.8377, 0.4624, 0.7134], ["O", 0.3596, 0.3402, 0.6839], ["O", 0.5605, 0.1054, 0.409], ["Nb", 0.5197, 0.0729, 0.8287], ["O", 0.5096, 0.1646, 0.4774], ["O", 0.2049, 0.1996, 0.8547], ["O", 0.4559, 0.5231, 0.4493], ["Nb", 0.413, 0.2171, 0.668], ["O", 0.2318, 0.6822, 0.9144], ["O", 0.899, 0.0444, 0.9353], ["Nb", 0.4651, 0.9941, 0.9348], ["O", 0.2125, 0.5669, 0.4254], ["O", 0.3447, 0.3338, 0.4899], ["Si", 0.6037, 0.9661, 0.5713], ["Nb", 0.8396, 0.208, 0.9345], ["O", 0.7237, 0.9009, 0.5809], ["O", 0.4012, 0.2991, 0.8847], ["O", 0.4377, 0.8831, 0.5032], ["Nb", 0.587, 0.8535, 0.4884], ["Nb", 0.0783, 0.2407, 0.5554], ["Si", 0.8901, 0.1082, 0.8501], ["O", 0.3589, 0.178, 0.4276], ["O", 0.3687, 0.068, 0.5449], ["O", 0.8214, 0.0856, 0.5582], ["Nb", 0.5435, 0.2414, 0.9027], ["O", 0.44, 0.5812, 0.8406], ["O", 0.492, 0.3597, 0.9422], ["O", 0.8915, 0.9845, 0.4207], ["Si", 0.2757, 0.2393, 0.8198], ["O", 0.2157, 0.2733, 0.9293], ["Nb", 0.0703, 0.9894, 0.5138], ["Si", 0.6056, 0.6594, 0.9322], ["Si", 0.7818, 0.7268, 0.8798], ["Si", 0.3294, 0.8988, 0.861], ["O", 0.7713, 0.6423, 0.4402], ["Nb", 0.0343, 0.2849, 0.4737], ["O", 0.3397, 0.7223, 0.9733], ["O", 0.8637, 0.3931, 0.9162], ["O", 0.8245, 0.1705, 0.8171], ["O", 0.4913, 0.2557, 0.6243], ["O", 0.6385, 0.9656, 0.8245], ["O", 0.8397, 0.1265, 0.6331], ["Si", 0.9407, 0.1379, 0.6646], ["O", 0.3926, 0.1678, 0.8193], ["O", 0.8102, 0.4068, 0.4118], ["O", 0.9943, 0.1855, 0.4382], ["O", 0.2713, 0.117, 0.4871], ["O", 0.6154, 0.2005, 0.8498], ["O", 0.6757, 0.7455, 0.9072], ["O", 0.2932, 0.5634, 0.4949], ["O", 0.0912, 0.0748, 0.5641], ["O", 0.1201, 0.3404, 0.5207], ["O", 0.9841, 0.5425, 0.4388], ["O", 0.3684, 0.9551, 0.4187], ["O", 0.9708, 0.2748, 0.749], ["O", 0.7952, 0.5908, 0.8753], ["O", 0.0304, 0.1579, 0.5092], ["Nb", 0.7012, 0.2811, 0.8124], ["O", 0.2759, 0.5129, 0.9564], ["O", 0.77, 0.384, 0.8421], ["O", 0.1999, 0.9234, 0.5263], ["O", 0.2957, 0.1219, 0.6461], ["O", 0.9398, 0.2715, 0.6739], ["O", 0.9453, 0.2675, 0.9658], ["Nb", 0.6073, 0.6033, 0.457], ["O", 0.2137, 0.9724, 0.8604], ["Nb", 0.8055, 0.9188, 0.5366], ["O", 0.0237, 0.0809, 0.8428], ["O", 0.6283, 0.9813, 0.5285], ["O", 0.201, 0.2138, 0.7849], ["O", 0.1941, 0.2375, 0.5906], ["O", 0.5759, 0.4119, 0.8799], ["Nb", 0.7833, 0.0441, 0.4508], ["Nb", 0.6376, 0.1547, 0.7334], ["O", 0.2981, 0.064, 0.9478], ["O", 0.4243, 0.9151, 0.9793], ["O", 0.8252, 0.9147, 0.7878], ["O", 0.5481, 0.3217, 0.4272], ["Nb", 0.343, 0.916, 0.5572], ["O", 0.88, 0.1873, 0.8846], ["O", 0.6436, 0.9678, 0.4577], ["Si", 0.1867, 0.1421, 0.9416], ["Si", 0.7644, 0.9106, 0.8259], ["Si", 0.498, 0.1983, 0.4339], ["O", 0.7138, 0.2397, 0.6974], ["O", 0.5982, 0.7673, 0.4452], ["O", 0.3045, 0.766, 0.8512]]}, "definitions": "The barrier for holes is the channel's valence edge less the insulator's, and that for electrons is the insulator's conduction edge less the channel's. By our own rule, the glass's valence edge passes over one filled level for every 20 anions, which in oxides usually puts it 0.2 to 0.7 eV under the highest, and with nitrogen can put it further. Its conduction edge passes over up to as many empty levels that are spread over fewer than ten atoms.", "run_times": ["r²SCAN and HSE06 on the channel's crystal in our DFT code (8 atoms): 322 s on 16 vCPUs (Intel Xeon).", "melt, quench and vibrations of the glass with PET-MAD, 6 runs (104 atoms): 1,826 to 2,383 s each on 4 vCPUs (AMD EPYC, Intel Xeon).", "r²SCAN relaxation of the glass in our DFT code, 6 runs (104 atoms): 190 to 416 s each on 16 vCPUs (AMD EPYC).", "levels of the glass in our DFT code, once with HSE06 and twice with dielectric-dependent PBE0, 6 runs (104 atoms): 345 to 528 s each on 16 vCPUs (AMD EPYC).", "melt and quench of the insulator on the channel with PET-MAD, 10 runs (244 atoms): 637 to 1,493 s each on 16 vCPUs (AMD EPYC, Intel Xeon).", "r²SCAN relaxation of the stack in our DFT code, 10 runs (244 atoms): 249 to 1,093 s each on 16 vCPUs (AMD EPYC, Intel Xeon)."]}